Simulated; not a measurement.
{"formula": "YMg10Ag2", "space_group": "Fmmm", "property": "surface energy and work function", "of": {"face": "(0 1 0)", "termination": "half a plane of Ag, with 2 Mg at 1.00 Å beneath it as cut"}, "method": {"name": "r²SCAN on a slab", "program": "dft", "known_error": "In our r²SCAN tests, work functions were 0.2 eV too low on average and up to 0.7 (37 faces of 16 crystals), and five elements' mean surface energies within 21% of measurement; compounds' are untested."}, "notes": ["The surface stress is rough: in our test on one face of a metal, it went from 0.8 to 1.9 N/m with the mesh and the thickness.", "The cut leaves half of one plane on each side, and a face that ends in a whole plane can have very different values.", "The cut breaks 24.7 Mg–Mg (3.09 to 3.50 Å), 19.8 Mg–Ag (2.84 to 2.93 Å) and 4.9 Y–Ag (3.82 Å) bonds per nm², for the two new faces together.", "The slab is bare and stoichiometric. A learned potential (PET-OMat) chose its cut and starting positions, from which r²SCAN relaxed it. A reconstruction may have been missed, and no other thickness was tried."], "structure": {"cell": {"a": 5.731, "b": 14.164, "c": 14.131}, "sites": [["Y", "4a", 0, 0, 0], ["Mg", "8d", 0.25, 0, 0.25], ["Mg", "16m", 0, 0.11, 0.3975], ["Mg", "16m", 0, 0.1793, 0.1667], ["Ag", "8e", 0.25, 0.25, 0]], "relaxed_in": "r²SCAN", "starting_structure": "a calculated one from the Alexandria database", "slab": {"atoms": 52, "thickness_A": 14.2, "surface_cell": {"a": 5.73, "b": 14.13, "gamma": 90.0}}}, "values": {"surface_energy_J_per_m2": 0.96, "work_function_eV": 3.61, "tensile_surface_stress_averaged_over_directions_N_per_m": -0.2, "outer_atoms_move_out_from_slab_middle_A": {"Ag": -0.5}}, "ground_state": {"method": "r²SCAN", "program": "dft", "energy_above_hull_meV_per_atom": 19, "magnetic_order": "none"}, "notes_on_the_results": {"notes": ["Another cut of this face gives 0.96 J/m², as the mean of its two sides.", "Another cut of this face gives 0.97 J/m², as the mean of its two sides."]}, "run_times": {"this_property": ["The learned potential PET-OMat, first guess at the structure, which DFT may not use (13 atoms): 5 s on 4 vCPUs (AMD EPYC).", "The learned potential PET-OMat, screening and relaxations of candidate slabs, 3 runs (at most 112 atoms): from 57 s (1 face) to 5.5 min (12 faces) on 16 vCPUs, summing to 7.7 min.", "r²SCAN relaxation in a fixed cell, 7 runs (cell with vacuum): from 30 s (26 atoms, 49 k-points, 3 steps) to 3.7 min (78 atoms, 16 k-points, 4 steps) on 16 vCPUs (Intel Xeon), summing to 9.2 min.", "r²SCAN single point, 12 runs: from 10 s (13 atoms, 10×10×10 k-mesh) to 2.1 min (39 atoms, 60 k-points, cell with vacuum) on 16 vCPUs, summing to 13 min.", "Together these used 7.9 vCPU-hours.", "These runs were for 7 cuts of its faces together."]}}